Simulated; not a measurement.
{"material": "TiB on c-BN(001)", "family": "contacts to nitride semiconductors", "design": {"semiconductor": "c-BN", "face": "(001)", "contact": "TiB"}, "name": "TiB on c-BN(001)", "semiconductor": "c-BN", "semiconductor_face": "(001)", "contact": "TiB", "contact_structure": "relaxed from COD 9008946", "contact_space_group": "Pnma", "spin": "none, so any magnetic order is left out", "terminating_element": null, "segregated_element": null, "method": "Periodic cells of alternating semiconductor and contact, each with two interfaces and its own orientation of the contact, which takes the strain. The learned potential PET-MAD chose each cell's endings and arrangement. Our DFT code then relaxed all but the semiconductor's middle in r²SCAN (PAW, 480 eV). A barrier joins r²SCAN's Fermi level to the bulk's HSE06 band edges through the electrostatic potential in that middle, with spin–orbit coupling in the valence edge. It and the interface energy are means of the cell's two interfaces. The interface energy is against the bulk semiconductor and the strained contact, whose strain energy is the learned potential's, at the chemical potentials given, which are in the middle of any range that is left free, and against the pure element for any added atoms. That with no reservoir has each cell at the potentials that favour it least, of those that the two crystals allow. A relaxation has settled once its forces are under 0.12 eV/Å and the next step promises under 0.03 eV, or once they are under 0.35 eV/Å and two steps have gained under 0.03 eV.", "check_against_measurements": {"summary": "This method failed its comparison with measurements on such contacts. Against published electron barriers of 13 contacts on GaN and AlN, it was 1.16 eV off (root mean square), though studies of n-type and p-type layers differ by more than that among themselves. Within one study, the difference between two contacts was 1.00 eV off, which is worse than the 0.42 eV of predicting none. AlGaN₂, BN, most compounds and interface energies are unchecked. That comparison came before the search was made to favour stoichiometric faces, and a rerun of most of its cases was still worse than predicting none. The calculated gaps of GaN and AlN are 3.15 and 5.61 eV, against a measured 3.43 (Liu et al., MRS Proceedings) and 6.02 (Physical Review B 82, 075208, 2010). So these values are this method's, and aren't known to be a real contact's.", "properties": {}}, "notes": ["with one cell, the barrier is that of the arrangement found, and another search could give a different one", "every interface is clean and at 0 K; the search lets the outer 3 to 4 Å of each crystal mix, which for a reactive metal can take up most or all of the contact, as that may be only 11 Å thick", "the search is short and can miss the lowest arrangement, and the barriers have no image lowering or band bending", "the k-mesh is shifted to leave out the zone's centre, so states at a band's very edge aren't sampled; a negative barrier means that the Fermi level lies in the band, and its size is rough", "VASP supplied the band edges' small steps from the k-mesh to the true extrema, and the spin–orbit shift", "in choosing the cells, any more or less N than a stoichiometric face has was priced at whichever end of the semiconductor's range of chemical potentials favours it least"], "electron_barrier_eV": 2.93, "hole_barrier_eV": 2.85, "hse06_band_gap_eV": 5.78, "interface_energy_J_per_m2": 3.51, "interface_energy_with_no_reservoir_J_per_m2": 4.84, "values_are": "means over the cells", "cells_without_a_result": 0, "barrier_standard_error_eV": 0.99, "barrier_standard_error_is": "from the difference between a cell's two interfaces", "chemical_potentials_against_the_elements_eV": {"B": -0.9, "N": -1.74, "Ti": -0.9}, "cells": [{"contact_face": "(001)", "contact_strains_percent": [-6.3, -6.4], "area_angstrom2": 32.6, "formula": "B64N50Ti20", "electron_barrier_eV": 2.93, "hole_barrier_eV": 2.85, "interface_energy_J_per_m2": 3.51, "rough_electron_barriers_at_the_semiconductors_upper_and_lower_faces_from_the_field_in_its_middle_eV": [3.92, 1.94], "k_mesh": [6, 6, 1], "largest_force_eV_per_angstrom": 0.295, "relaxation_settled": true, "thickest_mixed_layer_angstrom": 0.5, "contact_atoms": 36, "contact_atoms_over_3.6_angstrom_from_the_semiconductors": 15, "structure_from_the_learned_potential": {"lattice_angstrom": [[2.555, 5.11, 0.0], [-5.11, 2.555, 0.0], [-1.418, 2.664, 29.571]], "species": ["Ti", "Ti", "B", "B", "B", "B", "Ti", "Ti", "N", "Ti", "Ti", "B", "N", "N", "N", "N", "B", "B", "B", "B", "B", "N", "N", "N", "N", "N", "B", "B", "B", "B", "B", "N", "N", "N", "N", "N", "B", "B", "B", "B", "B", "N", "N", "N", "N", "N", "B", "B", "B", "B", "B", "N", "N", "N", "N", "N", "B", "B", "B", "B", "B", "N", "N", "N", "N", "N", "B", "B", "B", "B", "B", "N", "N", "N", "N", "N", "B", "B", "B", "B", "B", "N", "N", "N", "N", "N", "B", "B", "B", "B", "B", "N", "N", "N", "N", "N", "B", "B", "B", "B", "B", "N", "N", "N", "N", "N", "B", "Ti", "Ti", "B", "Ti", "Ti", "B", "B", "B", "B", "Ti", "Ti", "Ti", "Ti", "B", "B", "B", "B", "Ti", "Ti", "Ti", "Ti", "B", "B", "B", "B", "Ti", "Ti"], "cartesian_positions_angstrom": [[0.033, 5.149, -11.933], [-1.27, 2.593, -11.93], [-0.366, 0.574, -11.664], [0.907, 3.103, -11.639], [1.862, 4.239, -10.911], [0.531, 1.695, -10.702], [-2.375, 4.739, -10.596], [-3.771, 2.165, -10.389], [-0.614, 5.413, -9.986], [-1.345, 1.186, -9.585], [0.226, 3.661, -9.444], [-3.932, 3.878, -9.033], [-3.852, 2.589, -8.22], [-3.731, 5.067, -8.164], [-1.209, 2.649, -8.141], [1.219, 5.043, -8.063], [-2.537, 2.584, -7.357], [-2.544, 7.613, -7.313], [-0.055, 2.556, -7.197], [-2.816, 5.097, -7.065], [0.275, 5.113, -7.013], [-2.575, 1.281, -6.348], [-2.541, 3.834, -6.34], [-2.53, 6.362, -6.341], [0.002, 1.264, -6.322], [0.002, 3.84, -6.276], [-1.266, 6.383, -5.413], [-1.255, 1.292, -5.4], [-3.855, 3.818, -5.4], [-1.283, 3.842, -5.387], [1.291, 3.828, -5.36], [-3.827, 2.549, -4.52], [-1.283, 2.556, -4.513], [1.291, 5.112, -4.513], [-1.274, 5.117, -4.513], [-3.832, 5.104, -4.506], [0.003, 5.109, -3.604], [-2.552, 2.556, -3.602], [-2.547, 5.108, -3.602], [0.01, 0.003, -3.601], [-0.003, 2.558, -3.599], [0.0, 6.387, -2.71], [-2.555, 3.832, -2.71], [-2.555, 6.387, -2.71], [0.0, 1.278, -2.71], [0.0, 3.832, -2.71], [1.278, 3.832, -1.807], [-1.278, 1.278, -1.807], [-1.278, 3.832, -1.807], [-1.278, 6.387, -1.807], [-3.832, 3.832, -1.807], [1.278, 5.11, -0.903], [-1.278, 2.555, -0.903], [-1.278, 5.11, -0.903], [-3.832, 2.555, -0.903], [-3.832, 5.11, -0.903], [-2.555, 5.11, 0.0], [0.0, 0.0, 0.0], [0.0, 2.555, 0.0], [0.0, 5.11, 0.0], [-2.555, 2.555, 0.0], [-2.555, 6.387, 0.903], [0.0, 1.278, 0.903], [0.0, 3.832, 0.903], [0.0, 6.387, 0.903], [-2.555, 3.832, 0.903], [-1.278, 3.832, 1.807], [-1.278, 6.387, 1.807], [-3.832, 3.832, 1.807], [1.278, 3.832, 1.807], [-1.278, 1.278, 1.807], [-1.278, 5.11, 2.71], [-3.832, 2.555, 2.71], [-3.832, 5.11, 2.71], [1.278, 5.11, 2.71], [-1.278, 2.555, 2.71], [-0.003, 2.553, 3.611], [-0.005, 5.111, 3.605], [-2.55, 2.556, 3.605], [-2.551, 5.109, 3.607], [0.003, 0.006, 3.611], [-0.004, 6.385, 4.5], [-2.548, 3.836, 4.507], [-0.006, 3.83, 4.506], [-2.55, 6.391, 4.505], [0.002, 1.279, 4.515], [-1.29, 1.276, 5.4], [1.274, 3.821, 5.395], [-3.813, 3.837, 5.404], [-1.267, 6.388, 5.412], [-1.282, 3.842, 5.421], [1.271, 5.095, 6.285], [-3.803, 2.555, 6.301], [-3.816, 5.111, 6.304], [-1.3, 2.551, 6.31], [-1.267, 5.132, 6.33], [-0.005, 2.5, 7.143], [-2.511, 7.637, 7.181], [0.004, 5.124, 7.221], [-2.575, 2.583, 7.274], [-2.561, 5.157, 7.286], [-0.003, 1.21, 7.961], [-0.028, 3.796, 8.085], [-2.533, 6.442, 8.111], [-2.534, 3.886, 8.175], [-2.574, 1.292, 8.238], [-1.255, 3.826, 8.902], [1.33, 4.915, 9.306], [0.258, 2.208, 9.475], [-1.979, 1.825, 9.516], [-1.463, 6.238, 9.912], [-2.594, 3.65, 10.575], [-4.697, 3.067, 10.885], [-3.456, 5.67, 10.887], [1.999, 4.527, 11.632], [0.716, 1.965, 11.725], [-1.494, 1.428, 11.754], [-0.195, 4.046, 11.786], [-2.663, 5.28, 12.965], [-3.96, 2.682, 12.98], [-0.515, 5.775, 13.219], [-1.82, 3.228, 13.114], [-0.853, 4.338, 13.995], [-2.122, 1.793, 14.004], [1.302, 4.862, 14.177], [0.023, 2.314, 14.144], [-1.234, 6.128, 15.35], [-2.506, 3.583, 15.329], [-3.408, 5.624, 15.479], [-4.679, 3.064, 15.466], [2.043, 4.498, 16.36], [0.765, 1.934, 16.309], [-0.101, 3.965, 16.603], [-1.378, 1.424, 16.544]]}, "structure_relaxed_in_r2scan": {"lattice_angstrom": [[2.555, 5.11, 0.0], [-5.11, 2.555, 0.0], [-1.397, 2.662, 29.635]], "species": ["Ti", "Ti", "B", "B", "B", "B", "Ti", "Ti", "N", "Ti", "Ti", "B", "N", "N", "N", "N", "B", "B", "B", "B", "B", "N", "N", "N", "N", "N", "B", "B", "B", "B", "B", "N", "N", "N", "N", "N", "B", "B", "B", "B", "B", "N", "N", "N", "N", "N", "B", "B", "B", "B", "B", "N", "N", "N", "N", "N", "B", "B", "B", "B", "B", "N", "N", "N", "N", "N", "B", "B", "B", "B", "B", "N", "N", "N", "N", "N", "B", "B", "B", "B", "B", "N", "N", "N", "N", "N", "B", "B", "B", "B", "B", "N", "N", "N", "N", "N", "B", "B", "B", "B", "B", "N", "N", "N", "N", "N", "B", "Ti", "Ti", "B", "Ti", "Ti", "B", "B", "B", "B", "Ti", "Ti", "Ti", "Ti", "B", "B", "B", "B", "Ti", "Ti", "Ti", "Ti", "B", "B", "B", "B", "Ti", "Ti"], "cartesian_positions_angstrom": [[0.012, 5.183, -11.966], [-1.285, 2.616, -11.996], [-0.392, 0.609, -11.707], [0.889, 3.124, -11.69], [1.844, 4.262, -10.96], [0.5, 1.734, -10.745], [-2.389, 4.769, -10.614], [-3.772, 2.191, -10.412], [-0.632, 5.446, -10.0], [-1.359, 1.214, -9.602], [0.214, 3.699, -9.466], [-3.883, 3.892, -9.03], [-3.854, 2.591, -8.229], [-3.744, 5.082, -8.156], [-1.198, 2.66, -8.145], [1.221, 5.076, -8.074], [-2.531, 2.597, -7.377], [-2.548, 7.625, -7.335], [-0.042, 2.56, -7.22], [-2.805, 5.107, -7.081], [0.263, 5.127, -7.051], [-2.579, 1.293, -6.351], [-2.54, 3.85, -6.346], [-2.544, 6.37, -6.342], [0.003, 1.273, -6.321], [0.004, 3.852, -6.293], [-1.279, 6.379, -5.436], [-1.263, 1.294, -5.422], [-3.845, 3.817, -5.419], [-1.28, 3.846, -5.419], [1.278, 3.831, -5.384], [-3.825, 2.544, -4.528], [-1.281, 2.565, -4.525], [1.288, 5.113, -4.516], [-1.279, 5.116, -4.517], [-3.832, 5.109, -4.514], [-0.001, 5.112, -3.606], [-2.552, 2.553, -3.609], [-2.554, 5.108, -3.601], [0.01, -0.0, -3.605], [-0.002, 2.556, -3.605], [0.0, 6.387, -2.71], [-2.555, 3.832, -2.71], [-2.555, 6.387, -2.71], [0.0, 1.278, -2.71], [0.0, 3.832, -2.71], [1.278, 3.832, -1.807], [-1.278, 1.278, -1.807], [-1.278, 3.832, -1.807], [-1.278, 6.387, -1.807], [-3.832, 3.832, -1.807], [1.278, 5.11, -0.903], [-1.278, 2.555, -0.903], [-1.278, 5.11, -0.903], [-3.832, 2.555, -0.903], [-3.832, 5.11, -0.903], [-2.555, 5.11, 0.0], [0.0, 0.0, 0.0], [0.0, 2.555, 0.0], [0.0, 5.11, 0.0], [-2.555, 2.555, 0.0], [-2.555, 6.387, 0.903], [0.0, 1.278, 0.903], [0.0, 3.832, 0.903], [0.0, 6.387, 0.903], [-2.555, 3.832, 0.903], [-1.278, 3.832, 1.807], [-1.278, 6.387, 1.807], [-3.832, 3.832, 1.807], [1.278, 3.832, 1.807], [-1.278, 1.278, 1.807], [-1.278, 5.11, 2.71], [-3.832, 2.555, 2.71], [-3.832, 5.11, 2.71], [1.278, 5.11, 2.71], [-1.278, 2.555, 2.71], [-0.002, 2.554, 3.619], [-0.001, 5.106, 3.616], [-2.554, 2.56, 3.617], [-2.553, 5.115, 3.616], [0.002, -0.001, 3.621], [-0.002, 6.384, 4.505], [-2.552, 3.843, 4.516], [-0.008, 3.828, 4.516], [-2.552, 6.388, 4.52], [0.002, 1.277, 4.52], [-1.29, 1.266, 5.414], [1.271, 3.823, 5.414], [-3.817, 3.833, 5.425], [-1.264, 6.385, 5.426], [-1.286, 3.837, 5.432], [1.266, 5.094, 6.297], [-3.802, 2.546, 6.307], [-3.826, 5.11, 6.313], [-1.295, 2.549, 6.314], [-1.269, 5.126, 6.345], [-0.008, 2.502, 7.159], [-2.513, 7.636, 7.205], [0.005, 5.101, 7.228], [-2.572, 2.585, 7.283], [-2.571, 5.149, 7.313], [-0.01, 1.212, 7.983], [-0.022, 3.788, 8.097], [-2.533, 6.432, 8.137], [-2.535, 3.886, 8.186], [-2.557, 1.3, 8.269], [-1.244, 3.792, 8.923], [1.316, 4.913, 9.308], [0.328, 2.209, 9.476], [-1.914, 1.863, 9.511], [-1.436, 6.284, 9.908], [-2.589, 3.642, 10.597], [-4.689, 3.066, 10.912], [-3.429, 5.677, 10.934], [2.0, 4.546, 11.675], [0.721, 1.982, 11.745], [-1.488, 1.445, 11.777], [-0.19, 4.066, 11.815], [-2.672, 5.309, 13.007], [-3.967, 2.719, 13.028], [-0.513, 5.801, 13.242], [-1.821, 3.256, 13.15], [-0.854, 4.359, 14.033], [-2.124, 1.828, 14.044], [1.303, 4.89, 14.176], [0.036, 2.329, 14.173], [-1.229, 6.148, 15.38], [-2.505, 3.611, 15.384], [-3.408, 5.654, 15.498], [-4.681, 3.087, 15.483], [2.043, 4.528, 16.382], [0.759, 1.961, 16.342], [-0.109, 3.993, 16.602], [-1.382, 1.456, 16.561]]}}], "notes_on_the_results": {"notes": ["in cell 1 one or more of the contact's atoms have at least four N neighbours, as in their nitride, which the mixed layer's thickness can miss; the barrier is that of this reacted interface", "the search could add or remove atoms at the chemical potentials given, as if from a reservoir, and the interface energy includes what that gained; had the two crystals been their only source, with pure elements left over, the same cells would give 4.84 J/m², or less if those elements reacted in turn"]}, "run_times": ["structure search with the learned potential PET-MAD (134 atoms): 694 s on 16 vCPUs (Intel Xeon).", "r²SCAN relaxation in our DFT code (134 atoms): 67 s on 16 vCPUs (AMD EPYC).", "r²SCAN single point in our DFT code (134 atoms): 321 s on 16 vCPUs (AMD EPYC)."]}